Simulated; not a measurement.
{"material": "amorphous La₀.₆Hf₀.₄O₁.₇ on InAlAs₂", "family": "amorphous insulators on silicon, germanium and other cubic channels", "design": {"channel": "InAlAs2", "host": "La", "guest": "Hf", "share": 0.4, "nitrogen": 0}, "what": "one cell of amorphous La₀.₆Hf₀.₄O₁.₇", "formula": "Hf15La22O63", "method": "Quenched from the melt with the learned potential PET-MAD, which also gave the vibrations, and relaxed with its cell in r²SCAN (our DFT code). The gap with vibrations is from one snapshot, so its difference from the gap at rest is noisy. A gap is at Γ. It passes over one filled level for every 20 anions, and up to as many empty ones that are spread over fewer than ten atoms. The optical permittivity is from r²SCAN in VASP.", "check_against_measurements": {"summary": "This method failed its check, against internal photoemission from one group on 12 channels and photoemission from seven groups on silicon. Between channels, a change in the insulator's conduction edge over the channel's valence edge was 0.68 eV off (root mean square), where 0.5 was allowed and predicting no change gives 0.70. A change of insulator was 0.69 eV off for electrons, against 0.64, and 0.87 for holes, against 0.92. Without silica, both were about twice as far off as predicting no change. Against internal photoemission, the conduction edges of insulators other than silica lay 0.5 eV too low on silicon, on average, and 0.5 eV too high on germanium. Barriers for holes were 0.7 eV too high on average, and Al₂O₃'s and HfO₂'s on silicon 0.9 to 2.3 eV too high. Nine of the alloy channels weren't compared, SiGe among them. The channel's gap, which the barrier for electrons subtracts, is unchecked, as are the density, the permittivity and the bonds.", "properties": {}}, "caveats": ["By our own rule, a cell is partly crystallised if its cations' strongest Bragg peak is over half a perfect crystal's. Glassy ones have 0.15 to 0.4 of it, and some lie between.", "The hybrid's gaps of these glasses can miss those of real films by about 2 eV either way. Silica's is 9.9 eV against a measured 8.9 (Afanas'ev and Stesmans, 2000)."], "quench_ps": 13.8, "partly_crystallised": false, "density_g_cm3": 7.356, "optical_permittivity_zz": 4.175, "gap_ev": {"r2scan": 4.16, "hse06": 5.188, "dielectric_dependent_pbe0": 5.847, "dielectric_dependent_pbe0_with_vibrations": 5.7}, "cations": {"Hf": {"anions_around": 6.0, "median_bond_angstrom": 2.092}, "La": {"anions_around": 7.182, "median_bond_angstrom": 2.516}}, "largest_force_left_ev_angstrom": 0.042, "structure_from_learned_potential": {"lattice_angstrom": [[11.504, 0.0, 0.0], [0.0, 11.504, 0.0], [0.0, 0.0, 11.504]], "sites_fractional": [["Hf", 0.7701, 0.8718, 0.5918], ["Hf", 0.784, 0.7253, 0.3079], ["Hf", 0.9299, 0.7677, 0.0909], ["La", 0.1365, 0.4748, 0.0056], ["La", 0.7632, 0.1729, 0.5402], ["O", 0.6152, 0.4739, 0.0793], ["O", 0.3765, 0.3438, 0.1898], ["Hf", 0.6721, 0.2103, 0.9185], ["O", 0.1277, 0.5055, 0.2294], ["O", 0.2072, 0.8381, 0.8909], ["O", 0.388, 0.6425, 0.813], ["O", 0.6975, 0.0342, 0.9734], ["O", 0.8996, 0.8444, 0.9367], ["Hf", 0.9745, 0.4828, 0.3155], ["O", 0.8868, 0.3332, 0.6485], ["O", 0.0777, 0.3052, 0.0913], ["O", 0.7826, 0.6678, 0.0645], ["O", 0.3755, 0.6947, 0.2797], ["La", 0.4574, 0.3738, 0.5222], ["O", 0.6779, 0.1405, 0.7551], ["La", 0.0004, 0.9891, 0.3315], ["O", 0.8922, 0.4339, 0.9959], ["Hf", 0.2891, 0.6085, 0.6676], ["O", 0.9203, 0.7881, 0.6669], ["La", 0.1818, 0.7074, 0.2127], ["O", 0.3155, 0.6275, 0.4984], ["La", 0.239, 0.2303, 0.8532], ["La", 0.7677, 0.5106, 0.5863], ["O", 0.1998, 0.7772, 0.6339], ["O", 0.3175, 0.8697, 0.1073], ["O", 0.6728, 0.3592, 0.5007], ["O", 0.6334, 0.6287, 0.8672], ["O", 0.6209, 0.1769, 0.3403], ["O", 0.7179, 0.2402, 0.0994], ["O", 0.8666, 0.219, 0.9138], ["La", 0.6656, 0.8268, 0.9681], ["La", 0.479, 0.4461, 0.8409], ["O", 0.5375, 0.9969, 0.2125], ["O", 0.9423, 0.1072, 0.1478], ["O", 0.457, 0.1562, 0.545], ["La", 0.1516, 0.9904, 0.034], ["O", 0.1189, 0.573, 0.6794], ["O", 0.5054, 0.4796, 0.3514], ["O", 0.4876, 0.842, 0.8523], ["O", 0.8538, 0.8159, 0.4378], ["Hf", 0.4616, 0.8359, 0.2121], ["Hf", 0.5101, 0.0562, 0.3996], ["La", 0.1004, 0.3738, 0.5862], ["O", 0.0735, 0.0655, 0.8644], ["O", 0.2731, 0.3172, 0.4643], ["La", 0.8706, 0.0253, 0.8333], ["O", 0.1578, 0.8197, 0.3943], ["O", 0.863, 0.5441, 0.7954], ["Hf", 0.9087, 0.2701, 0.0885], ["O", 0.4394, 0.8852, 0.3895], ["O", 0.8151, 0.8629, 0.1925], ["O", 0.7464, 0.5652, 0.3701], ["O", 0.7001, 0.3803, 0.8577], ["O", 0.3145, 0.4026, 0.938], ["La", 0.1802, 0.9653, 0.7234], ["La", 0.6712, 0.3773, 0.2821], ["La", 0.7404, 0.0586, 0.2013], ["O", 0.3357, 0.0596, 0.8003], ["O", 0.0582, 0.8672, 0.1643], ["O", 0.3672, 0.1275, 0.3319], ["O", 0.5421, 0.5437, 0.6471], ["Hf", 0.9002, 0.3695, 0.819], ["La", 0.4339, 0.5284, 0.155], ["La", 0.033, 0.713, 0.5187], ["La", 0.1946, 0.283, 0.2633], ["O", 0.2651, 0.1485, 0.0532], ["O", 0.0478, 0.3481, 0.3915], ["O", 0.5029, 0.2375, 0.9253], ["O", 0.1405, 0.1125, 0.3845], ["O", 0.8429, 0.0867, 0.3795], ["O", 0.6377, 0.986, 0.5276], ["O", 0.0446, 0.66, 0.0171], ["O", 0.5047, 0.7452, 0.0663], ["O", 0.0721, 0.3672, 0.8235], ["La", 0.0029, 0.6906, 0.8177], ["Hf", 0.3067, 0.818, 0.4894], ["Hf", 0.5597, 0.7149, 0.7255], ["La", 0.4422, 0.1735, 0.1202], ["O", 0.2882, 0.6293, 0.0461], ["O", 0.9477, 0.6648, 0.2574], ["O", 0.6146, 0.7589, 0.284], ["O", 0.9577, 0.5337, 0.4863], ["O", 0.3274, 0.4348, 0.6823], ["O", 0.8682, 0.3759, 0.23], ["Hf", 0.2704, 0.1426, 0.496], ["Hf", 0.3552, 0.7658, 0.9514], ["O", 0.1792, 0.1816, 0.6427], ["Hf", 0.7388, 0.5256, 0.9706], ["O", 0.68, 0.7115, 0.5826], ["La", 0.5276, 0.6575, 0.4399], ["La", 0.5114, 0.0174, 0.7164], ["O", 0.4429, 0.7781, 0.6119], ["O", 0.3006, 0.978, 0.5572], ["O", 0.865, 0.0153, 0.6334], ["O", 0.6833, 0.8618, 0.75]]}, "structure_after_r2scan": {"lattice_angstrom": [[11.462, 0.029, -0.194], [0.029, 11.667, -0.079], [-0.194, -0.079, 11.384]], "sites_fractional": [["Hf", 0.7692, 0.8706, 0.5878], ["Hf", 0.7811, 0.7182, 0.2937], ["Hf", 0.9285, 0.7702, 0.0896], ["La", 0.1305, 0.4748, 0.0038], ["La", 0.7599, 0.1717, 0.5445], ["O", 0.608, 0.4769, 0.0747], ["O", 0.3896, 0.3344, 0.1967], ["Hf", 0.6688, 0.2148, 0.9157], ["O", 0.1369, 0.5046, 0.2238], ["O", 0.1996, 0.8327, 0.8863], ["O", 0.3918, 0.6425, 0.8126], ["O", 0.6893, 0.0387, 0.973], ["O", 0.8877, 0.8378, 0.9355], ["Hf", 0.9848, 0.4824, 0.3116], ["O", 0.885, 0.3305, 0.646], ["O", 0.0774, 0.3041, 0.0878], ["O", 0.7822, 0.6615, 0.094], ["O", 0.3785, 0.6911, 0.2729], ["La", 0.4613, 0.3741, 0.5197], ["O", 0.6779, 0.1408, 0.7535], ["La", 0.0, 0.9891, 0.3311], ["O", 0.8926, 0.4353, 0.9966], ["Hf", 0.2903, 0.6134, 0.6625], ["O", 0.9239, 0.79, 0.6622], ["La", 0.1814, 0.7078, 0.2108], ["O", 0.3096, 0.6353, 0.4919], ["La", 0.2407, 0.2281, 0.8632], ["La", 0.7724, 0.5116, 0.5831], ["O", 0.1987, 0.7815, 0.6328], ["O", 0.3157, 0.8676, 0.1043], ["O", 0.6749, 0.3583, 0.4969], ["O", 0.6449, 0.6361, 0.8727], ["O", 0.6147, 0.1762, 0.3351], ["O", 0.7153, 0.2429, 0.0989], ["O", 0.8638, 0.2209, 0.9135], ["La", 0.6613, 0.8324, 0.9747], ["La", 0.476, 0.4492, 0.8419], ["O", 0.5382, 0.9912, 0.2116], ["O", 0.9411, 0.1122, 0.1521], ["O", 0.4627, 0.1561, 0.5468], ["La", 0.1559, 0.9876, 0.0342], ["O", 0.1225, 0.5766, 0.6789], ["O", 0.5049, 0.4809, 0.3526], ["O", 0.4871, 0.8416, 0.8522], ["O", 0.8464, 0.813, 0.4327], ["Hf", 0.4603, 0.8332, 0.2123], ["Hf", 0.5108, 0.0538, 0.3979], ["La", 0.1044, 0.3746, 0.5887], ["O", 0.0675, 0.0616, 0.8666], ["O", 0.2762, 0.3122, 0.4675], ["La", 0.8626, 0.0239, 0.8359], ["O", 0.1564, 0.8264, 0.3929], ["O", 0.8689, 0.5406, 0.7882], ["Hf", 0.9086, 0.2709, 0.0894], ["O", 0.4328, 0.8861, 0.388], ["O", 0.8134, 0.8672, 0.1881], ["O", 0.7433, 0.5679, 0.3672], ["O", 0.6959, 0.3843, 0.8608], ["O", 0.3166, 0.4047, 0.9466], ["La", 0.1728, 0.9675, 0.7225], ["La", 0.6701, 0.3772, 0.2825], ["La", 0.7399, 0.062, 0.2017], ["O", 0.3306, 0.0526, 0.8154], ["O", 0.0571, 0.8692, 0.1604], ["O", 0.3645, 0.1239, 0.3323], ["O", 0.5476, 0.5446, 0.6458], ["Hf", 0.8984, 0.3698, 0.8175], ["La", 0.424, 0.5214, 0.1525], ["La", 0.0291, 0.7147, 0.5071], ["La", 0.2021, 0.2742, 0.2609], ["O", 0.265, 0.1479, 0.0637], ["O", 0.0576, 0.3494, 0.3862], ["O", 0.4977, 0.2364, 0.9164], ["O", 0.1424, 0.1096, 0.3893], ["O", 0.8421, 0.0861, 0.3827], ["O", 0.6369, 0.9835, 0.5241], ["O", 0.0381, 0.6587, 0.0187], ["O", 0.5027, 0.7443, 0.0643], ["O", 0.0711, 0.3652, 0.822], ["La", 0.0083, 0.693, 0.8132], ["Hf", 0.3057, 0.8236, 0.4936], ["Hf", 0.5668, 0.7147, 0.7262], ["La", 0.4507, 0.1694, 0.1207], ["O", 0.2833, 0.6312, 0.038], ["O", 0.9608, 0.6673, 0.2701], ["O", 0.6134, 0.7615, 0.2861], ["O", 0.9649, 0.5298, 0.4839], ["O", 0.3292, 0.4422, 0.6772], ["O", 0.8689, 0.381, 0.2288], ["Hf", 0.2753, 0.1425, 0.5022], ["Hf", 0.3533, 0.7641, 0.9488], ["O", 0.1851, 0.1836, 0.6481], ["Hf", 0.7381, 0.5278, 0.9789], ["O", 0.683, 0.7109, 0.5863], ["La", 0.5275, 0.6589, 0.4379], ["La", 0.5065, 0.014, 0.7209], ["O", 0.4447, 0.7745, 0.6121], ["O", 0.3101, 0.9804, 0.5695], ["O", 0.8644, 0.0127, 0.636], ["O", 0.682, 0.8662, 0.7494]]}, "run_times": ["r²SCAN and HSE06 on the channel's crystal in our DFT code (8 atoms): 322 s on 16 vCPUs (Intel Xeon).", "melt, quench and vibrations of the glass with PET-MAD, 6 runs (100 atoms): 1,805 to 3,463 s each on 4 vCPUs (AMD EPYC).", "r²SCAN relaxation of the glass in our DFT code, 6 runs (100 atoms): 272 to 474 s each on 16 vCPUs (AMD EPYC, Intel Xeon).", "levels of the glass in our DFT code, once with HSE06 and twice with dielectric-dependent PBE0, 6 runs (100 atoms): 453 to 999 s each on 16 vCPUs (AMD EPYC, Intel Xeon).", "melt and quench of the insulator on the channel with PET-MAD, 10 runs (235 atoms): 519 to 1,931 s each on 16 vCPUs (AMD EPYC, Intel Xeon).", "r²SCAN relaxation of the stack in our DFT code, 10 runs (235 atoms): 306 to 987 s each on 16 vCPUs (AMD EPYC, Intel Xeon)."]}